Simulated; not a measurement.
{"formula": "C6H2Cl4", "space_group": "P2_1/c", "property": "orbital make-up of the electronic states", "method": {"name": "r²SCAN+rVV10, with Löwdin's projections of the states", "program": "our DFT code", "known_error": "In our tests on 61 crystals, our DFT code and VASP agreed within 0.05 eV on a centre and 1 point on a share nine times in ten, but another choice of orbitals often changes a share by 10 to 60% of itself, and typically moves a centre by 0.1 eV, or by 0.3 for an early metal's d and 0.7 for a metal's p."}, "notes": ["Our DFT code projects the states on free atoms' orbitals, made orthogonal by Löwdin's method, and our own script averages over energy, so counts and shares are approximate.", "A shell's centre is the mean energy of the middle 80% of its filled states, over all its element's atoms, and its marks are the means around their 10% and 90% points. Its count includes its share of the bonds, so a formally empty shell has one too.", "Energies are from the valence-band top, and states are counted down to −12 eV, or −17 for C 2p and Cl 3p. A shell may have gaps between its marks, so its centre is a mean and needn't be a level. Weight in a distant band can pull a mark far out, and the centre too.", "The shares of the highest filled and the lowest empty state are means over any states that are degenerate with them. Those within 0.3 eV can differ, since a flatter band nearby can outweigh that state.", "The rest of the states lies in shells that aren't named, such as most elements' outer s, or in no orbital, as between the atoms.", "The remaining notes are on the crystal's structure and ground state.", "In a crystal of molecules, the gap in r²SCAN+rVV10 was typically 35 to 45% narrower than by G₀W₀ in our tests."], "structure": {"cell": {"a": 3.755, "b": 14.812, "c": 13.16, "beta": 89.09}, "sites": [["C", "4e", 0.0961, 0.126, 0.1963], ["C", "4e", 0.1386, 0.2158, 0.1683], ["C", "4e", 0.1988, 0.0969, 0.2925], ["C", "4e", 0.2822, 0.2231, 0.736], ["C", "4e", 0.3437, 0.1588, 0.361], ["C", "4e", 0.3834, 0.249, 0.332], ["H", "4e", 0.0592, 0.2372, 0.0934], ["H", "4e", 0.3172, 0.153, 0.7151], ["Cl", "4e", 0.0794, 0.5504, 0.3885], ["Cl", "4e", 0.1444, 0.5139, 0.827], ["Cl", "4e", 0.4432, 0.6732, 0.5852], ["Cl", "4e", 0.475, 0.1227, 0.4784]], "relaxed_in": "r²SCAN+rVV10", "starting_structure": "a measured one from the Crystallography Open Database"}, "values": {"filled_shells": {"C 2p": {"electrons_per_atom": 2.9, "centre_eV": null, "lower_mark_eV": null, "upper_mark_eV": -0.8}, "H 1s": {"electrons_per_atom": 0.7, "centre_eV": -5.68, "lower_mark_eV": -9.6, "upper_mark_eV": -3.7}, "Cl 3p": {"electrons_per_atom": 5.1, "centre_eV": -3.1, "lower_mark_eV": -6.6, "upper_mark_eV": -1.1}}, "shares_within_0.3_eV_of_the_valence_band_top_percent": {"C 2p": 57, "Cl 3p": 42, "the rest": 1}, "shares_within_0.3_eV_of_the_conduction_band_bottom_percent": {"C 2p": 74, "Cl 3p": 12, "H 1s": 1, "the rest": 14}, "shares_of_the_highest_filled_state_percent": {"C 2p": 55, "Cl 3p": 44, "the rest": 1}, "shares_of_the_lowest_empty_state_percent": {"C 2p": 69, "Cl 3p": 13, "H 1s": 1, "the rest": 17}}, "ground_state": {"method": "r²SCAN+rVV10", "program": "our DFT code", "energy_above_hull_meV_per_atom": 170, "magnetic_order": "none"}, "notes_on_the_results": {"notes": ["Part of C 2p lies far down, among the s bands, which pull its lower mark down to −12.6 eV, and can pull its centre too, which comes out at −5.76 eV, so neither is given as a value.", "The remaining notes are on the crystal's structure and ground state.", "Its volume ends 6% smaller than in the measured structure from which it began. The calculation leaves out thermal and zero-point expansion.", "Another structure of this formula, in space group P2_1/c too, made of separate C₆H₂Cl₄ molecules whose atoms are bonded differently, lies 11 meV per atom below the crystal."]}, "run_times": {"this_property": ["Our DFT code, r²SCAN+rVV10 single point with density of states (48 atoms, 63 k-points, 300-point k-mesh for the density of states): 3.6 min on 16 vCPUs (Intel Xeon)."]}}